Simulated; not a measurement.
{"formula": "C10H12Co2N2O10", "space_group": "P2_1/c", "property": "Bader charges", "method": {"name": "r²SCAN+rVV10, with Bader's analysis of the density", "program": "our DFT code", "known_error": "In our tests on over 100 crystals, our DFT code's and VASP's mean charges of an element differed by 0.01 e in the median, and by about 0.3 e at most, in perchlorates, where our DFT code's match a calculation with all the electrons."}, "notes": ["Sites are numbered by element in the order of the structure's list, and are given only where an element's atoms differ by 0.05 e or more.", "A Bader charge is not an oxidation state: in a salt it's usually smaller, and in an alloy it also counts how the atoms share the space.", "Our own script averages the atoms' charges, and gives any maximum of the density on a bond between two like atoms of a non-metal or metalloid to those atoms.", "The remaining notes are on the crystal's structure and ground state.", "Without a U, the gap in r²SCAN+rVV10 of a compound with moments on an open d shell can be several times too narrow.", "r²SCAN+rVV10 can choose the wrong magnetic order, or give one to a crystal that really has none."], "caution": "The crystal's structure or ground state is in some doubt; see the notes after the results.", "structure": {"cell": {"a": 6.803, "b": 13.994, "c": 9.857, "beta": 131.42}, "sites": [["N", "4e", 0.0997, 0.071, 0.4595], ["H", "4e", 0.0425, 0.5389, 0.5974], ["H", "4e", 0.2008, 0.089, 0.9057], ["H", "4e", 0.2574, 0.6389, 0.1758], ["H", "4e", 0.4361, 0.5118, 0.1052], ["H", "4e", 0.4267, 0.2105, 0.8058], ["H", "4e", 0.359, 0.7056, 0.4767], ["Co", "4e", 0.2649, 0.1885, 0.4222], ["C", "4e", 0.0481, 0.1049, 0.9109], ["C", "4e", 0.1411, 0.5766, 0.0968], ["C", "4e", 0.1842, 0.1564, 0.0884], ["C", "4e", 0.1556, 0.6647, 0.7547], ["C", "4e", 0.2405, 0.5064, 0.0571], ["O", "4e", 0.0942, 0.7471, 0.771], ["O", "4e", 0.1899, 0.1173, 0.2056], ["O", "4e", 0.2917, 0.2364, 0.1121], ["O", "4e", 0.3781, 0.6281, 0.8709], ["O", "4e", 0.4563, 0.194, 0.9155]], "relaxed_in": "r²SCAN+rVV10", "starting_structure": "a measured one from the Crystallography Open Database"}, "values": {"mean_charges_e": {"N": -1.29, "H": 0.29, "Co": 1.45, "C": 0.89, "O": -1.27}, "charges_of_unlike_sites_e": {"H1": 0.09, "H2": 0.12, "H3": 0.11, "H4": 0.16, "H5": 0.64, "H6": 0.63, "C1": -0.06, "C2": 0.53, "C3": 1.7, "C4": 1.71, "C5": 0.54}, "mean_basin_volumes_Å3": {"N": 13.8, "H": 4.3, "Co": 9.2, "C": 8.1, "O": 15.7}}, "ground_state": {"method": "r²SCAN+rVV10", "program": "our DFT code", "energy_above_hull_meV_per_atom": 148, "magnetic_order": "antiferromagnetic"}, "notes_on_the_results": {"notes": ["The basins leave out 5% of the cell, where the density is under 0.001 electrons per bohr³.", "The remaining notes are on the crystal's structure and ground state.", "Its volume ends 6% smaller than in the measured structure from which it began."]}, "run_times": {"this_property": ["Our DFT code, r²SCAN+rVV10 single point with Bader charges (144 atoms, 32 k-points, spin-polarised): 12 min on 16 vCPUs (AMD EPYC)."]}}